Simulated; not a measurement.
{"conductor": "NbSi2 (C40)", "space_group": "P6_222 (180)", "shape": "a free-standing (10-11) film with both faces ending in Si that, as cut, lies 0.67 Å above the next layer, of Si", "atoms_in_the_bare_cut's_repeat": "Nb6Si14", "nominal_thickness_nm_at_r²SCAN's_lattice": 0.78, "series": ["The (10-11) films of NbSi2 (C40) with both faces ending in Si that, as cut, lies 0.67 Å above the next layer, of Si", "Conductors' bare films of about 0.7 nm in thickness"], "about": "The ballistic conductance counts the channels that are open along the current, with the atoms at rest. It's the most that this perfect periodic structure could pass, with ideal contacts, and isn't a resistivity: a real line conducts far less once it's longer than a mean free path, and roughness can scatter its surface's states most.", "method": "Plane-wave PAW DFT in VASP, in r²SCAN, PBEsol, RPBE and PBEsol+SOC, at 450 eV, with the datasets Si and Nb_pv, about 15 Å of vacuum and no dipole correction. The structure is r²SCAN's, and in PBEsol and RPBE it's scaled evenly to that method's own bulk volume, without being relaxed again. PBEsol+SOC adds spin–orbit coupling to PBEsol's converged potential, without further self-consistency. The self-consistent run, which gives the work function, has a Gaussian smearing of 0.06 eV, and k-points that span 60 Å or more. In its fixed potential we took the bands and their slopes at 60 k-points in r²SCAN. Our own script then continued each level linearly across its cell of that mesh, found the chemical potential at 300 K, and averaged the number of open channels over the electrons' energies. The bulk's values are calculated likewise, along the same direction. The nominal thickness is that of a layer that holds the conductor's atoms at the bulk's mean volume for an atom. The excess energy is at 0 K, over as much of the bulk crystal as its atoms make, with the rest as diamond Si. That is a lower bound, as the conductor may form a richer compound before it can stand beside that element. 1 fΩ m² is 10⁻¹⁵ Ω m², and one quantum is 77.5 µS.", "structure_found_by": "It's a flat cut through the crystal. It keeps r²SCAN's bulk lattice along its plane, in the shortest repeat. PBEsol relaxed all its atoms, both as cut and from a shaken start with no symmetry. The shaken one ended no lower, to within 7 meV, so r²SCAN then relaxed the other. Longer repeats and other packings weren't searched, so it needn't be the lowest form, and a real film might reconstruct or break up. r²SCAN's relaxation has 0.1 eV of smearing, and k-points that span 40 Å or more. With those it also tried a start with parallel moments and one with mixed signs. No moment of 0.1 μB stayed that lowers the cell by 3 meV, so the final runs start with no spin.", "tests": "Our sums gave free electrons' exact conductance within 1% in one, two and three dimensions, but they can miscount at a node or a small gap, usually upwards, unless the mesh there is very fine. Several metals' bulk conductances are within about 1% of those that a second code, our DFT code, gave by another method, and CoSi's and CuAl2's within 3%. A finer mesh moved most tested bulks' by at most about 1%. In seven films, of Cu, Ru, Mo, NiAl, MoP, CoSi and NbAs, a cutoff of 600 eV, 5 Å more vacuum, denser k-points or a finer mesh for the bands moved r²SCAN's conductance by at most 1.1%, its excess energy by 0.4% and its work function by 0.03 eV (0.7%). ", "lab_check": "The conductance hasn't been checked against measurements. The work functions missed our check, on 24 clean faces of ten elements, in films of 1.5 nm or more, against Derry, Kern and Worth's recommended values (as arXiv:1902.07811 quotes them). On average r²SCAN's were 0.28 eV (5.9%) off, PBEsol's 0.20 eV (4.2%) and RPBE's 0.41 eV (8.7%), mostly too low, where our mark was 5%. Their changes between faces were 38 to 43% off, against a mark of 35%, though about 89% had the right sign.", "doubts": ["Some of these results are doubtful; see the notes after them."], "results": {"r²SCAN": {"ballistic_conductance_along": {"[1-210]": {"in_quanta_of_2e2_over_h_per_nm_of_width": 1.66, "per_area_of_the_cross_section_per_fOhm_m2": 0.164, "the_bulk's_per_fOhm_m2": 0.358, "over_the_bulk's": 0.459, "quanta_with_the_chemical_potential_shifted_by_eV": {"-0.2": 1.85, "-0.1": 1.32, "+0.1": 1.7, "+0.2": 1.18}}, "[11-2-3]": {"in_quanta_of_2e2_over_h_per_nm_of_width": 1.65, "per_area_of_the_cross_section_per_fOhm_m2": 0.164, "the_bulk's_per_fOhm_m2": 0.368, "over_the_bulk's": 0.445, "quanta_with_the_chemical_potential_shifted_by_eV": {"-0.2": 2.02, "-0.1": 1.33, "+0.1": 2.1, "+0.2": 2.57}}}, "density_of_states_at_the_chemical_potential_per_eV_and_atom_of_the_conductor": 0.255, "the_bulk's_density_of_states": 0.327, "work_function_eV": 5.03, "excess_energy_eV_per_atom": 0.483, "excess_energy_per_nominal_surface_J_m2": 2.07}, "PBEsol": {"lengths_scaled_by": 0.9958, "ballistic_conductance_along": {"[1-210]": {"in_quanta_of_2e2_over_h_per_nm_of_width": 1.79, "per_area_of_the_cross_section_per_fOhm_m2": 0.179, "the_bulk's_per_fOhm_m2": 0.36, "over_the_bulk's": 0.496, "quanta_with_the_chemical_potential_shifted_by_eV": {"-0.2": 2.13, "-0.1": 1.65, "+0.1": 1.65, "+0.2": 1.26}}, "[11-2-3]": {"in_quanta_of_2e2_over_h_per_nm_of_width": 1.86, "per_area_of_the_cross_section_per_fOhm_m2": 0.185, "the_bulk's_per_fOhm_m2": 0.377, "over_the_bulk's": 0.49, "quanta_with_the_chemical_potential_shifted_by_eV": {"-0.2": 2.49, "-0.1": 1.54, "+0.1": 2.3, "+0.2": 2.73}}}, "density_of_states_at_the_chemical_potential_per_eV_and_atom_of_the_conductor": 0.287, "the_bulk's_density_of_states": 0.353, "work_function_eV": 4.98, "excess_energy_eV_per_atom": 0.515, "excess_energy_per_nominal_surface_J_m2": 2.22}, "RPBE": {"lengths_scaled_by": 1.0076, "ballistic_conductance_along": {"[1-210]": {"in_quanta_of_2e2_over_h_per_nm_of_width": 1.69, "per_area_of_the_cross_section_per_fOhm_m2": 0.166, "the_bulk's_per_fOhm_m2": 0.354, "over_the_bulk's": 0.47, "quanta_with_the_chemical_potential_shifted_by_eV": {"-0.2": 2.1, "-0.1": 1.49, "+0.1": 1.64, "+0.2": 1.28}}, "[11-2-3]": {"in_quanta_of_2e2_over_h_per_nm_of_width": 1.74, "per_area_of_the_cross_section_per_fOhm_m2": 0.171, "the_bulk's_per_fOhm_m2": 0.367, "over_the_bulk's": 0.466, "quanta_with_the_chemical_potential_shifted_by_eV": {"-0.2": 2.38, "-0.1": 1.36, "+0.1": 2.21, "+0.2": 2.59}}}, "density_of_states_at_the_chemical_potential_per_eV_and_atom_of_the_conductor": 0.29, "the_bulk's_density_of_states": 0.365, "work_function_eV": 4.85, "excess_energy_eV_per_atom": 0.43, "excess_energy_per_nominal_surface_J_m2": 1.81}, "PBEsol+SOC": {"lengths_scaled_by": 0.9958, "ballistic_conductance_along": {"[1-210]": {"in_quanta_of_2e2_over_h_per_nm_of_width": 1.77, "per_area_of_the_cross_section_per_fOhm_m2": 0.176, "the_bulk's_per_fOhm_m2": 0.36, "over_the_bulk's": 0.488, "quanta_with_the_chemical_potential_shifted_by_eV": {"-0.2": 2.08, "-0.1": 1.61, "+0.1": 1.62, "+0.2": 1.26}}, "[11-2-3]": {"in_quanta_of_2e2_over_h_per_nm_of_width": 1.84, "per_area_of_the_cross_section_per_fOhm_m2": 0.183, "the_bulk's_per_fOhm_m2": 0.377, "over_the_bulk's": 0.485, "quanta_with_the_chemical_potential_shifted_by_eV": {"-0.2": 2.46, "-0.1": 1.52, "+0.1": 2.28, "+0.2": 2.7}}}, "density_of_states_at_the_chemical_potential_per_eV_and_atom_of_the_conductor": 0.289, "the_bulk's_density_of_states": 0.354}}, "agreement_on_the_conductance_per_area": {"[1-210]": {"range_across_methods_as_percent_of_their_mean": 8, "it_is": "below the bulk's in every method"}, "[11-2-3]": {"range_across_methods_as_percent_of_their_mean": 12, "it_is": "below the bulk's in every method"}}, "inside_the_film": {"about": "In r²SCAN. The shares of the conductance along [1-210] weigh each state by its projections on the atoms' spheres, which favour d orbitals.", "layers": 20, "spacings_of_the_top_layers_in_the_bulk_and_here_A": [[0.06, -0.44], [0.616, 1.057], [0.497, 0.471]], "percent_of_the_conductance_by_layer_from_the_top": [["Si", 1.6], ["Si", 2.8], ["Si", 1.6], ["Si", 1.1], ["Nb", 10.4], ["Nb", 17.6], ["Nb", 12.4], ["Si", 0.8], ["Si", 0.9], ["Si", 0.8], ["Si", 0.8], ["Si", 0.9], ["Si", 0.8], ["Nb", 12.4], ["Nb", 17.6], ["Nb", 10.4], ["Si", 1.1], ["Si", 1.6], ["Si", 2.8], ["Si", 1.6]]}, "structure_in_r²SCAN": {"repeat_A": [[4.8062, 0.0, 0.0], [2.4031, 7.7937, 0.0]], "currents'_directions": {"[1-210]": [1.0, 0.0, 0.0], "[11-2-3]": [0.295, -0.956, 0.0]}, "atoms_A": [["Si", 3.831, 4.087, 7.635], ["Si", 2.839, 6.114, 7.195], ["Si", 2.418, 9.479, 8.251], ["Si", 1.153, 6.484, 8.722], ["Nb", 1.37, 3.893, 8.738], ["Nb", 4.852, 8.727, 9.316], ["Nb", 3.695, 5.764, 9.889], ["Si", -1.066, 3.117, 9.92], ["Si", 2.447, 7.999, 10.325], ["Si", 3.632, 10.227, 11.018], ["Si", 1.229, 4.994, 11.082], ["Si", 4.85, 7.223, 11.775], ["Si", 3.74, 4.311, 12.18], ["Nb", 1.292, 9.457, 12.211], ["Nb", 2.449, 6.495, 12.784], ["Nb", 1.37, 3.534, 13.362], ["Si", 3.556, 8.737, 13.378], ["Si", 0.015, 5.743, 13.849], ["Si", 0.436, 9.107, 14.905], ["Si", -0.975, 3.34, 14.465]]}, "notes_on_the_results": {"doubts": ["An atom moved by 1.4 Å from the ideal cut, so this has partly rebuilt itself, and may no longer have the named faces or the crystal's packing."]}, "run_times": ["r²SCAN relaxation of a bulk crystal, in VASP, 4 runs (2 to 9 atoms): 14 to 308 s each on 16 vCPUs (AMD EPYC, Intel Xeon).", "r²SCAN bands of a bulk crystal, in VASP (9 atoms): 323 s on 32 vCPUs (AMD EPYC).", "PBEsol relaxation of a bulk crystal, in VASP, 4 runs (2 to 9 atoms): 5 to 167 s each on 16 vCPUs (AMD EPYC, Intel Xeon).", "PBEsol bands of a bulk crystal, in VASP (9 atoms): 148 s on 32 vCPUs (AMD EPYC).", "RPBE relaxation of a bulk crystal, in VASP, 4 runs (2 to 9 atoms): 10 to 211 s each on 16 vCPUs (AMD EPYC, Intel Xeon).", "RPBE bands of a bulk crystal, in VASP (9 atoms): 191 s on 32 vCPUs (Intel Xeon).", "PBEsol bands with spin–orbit coupling of a bulk crystal, in VASP (9 atoms): 907 s on 32 vCPUs (AMD EPYC).", "PBEsol relaxation of a film, in VASP, 2 runs (20 atoms): 521 to 702 s each on 32 vCPUs (AMD EPYC, Intel Xeon).", "r²SCAN relaxation of a film, in VASP, which ended unfinished (20 atoms): 5,402 s on 32 vCPUs (AMD EPYC).", "r²SCAN relaxation of a film, in VASP (20 atoms): 1,566 s on 32 vCPUs (Intel Xeon).", "r²SCAN single point of a film, in VASP, 2 runs (20 atoms): 937 to 1,527 s each on 32 vCPUs (AMD EPYC).", "r²SCAN bands of a film, in VASP (20 atoms): 2,048 s on 32 vCPUs (Intel Xeon).", "r²SCAN single point of a bulk crystal, in VASP, 2 runs (2 to 9 atoms): 27 to 1,085 s each on 16 vCPUs (AMD EPYC).", "PBEsol bands of a film, in VASP (20 atoms): 977 s on 32 vCPUs (Intel Xeon).", "PBEsol single point of a bulk crystal, in VASP, 2 runs (2 to 9 atoms): 9 to 873 s each on 16 vCPUs (Intel Xeon).", "RPBE bands of a film, in VASP (20 atoms): 792 s on 32 vCPUs (AMD EPYC).", "RPBE single point of a bulk crystal, in VASP, 2 runs (2 to 9 atoms): 9 to 511 s each on 16 vCPUs (AMD EPYC).", "PBEsol bands with spin–orbit coupling of a film, in VASP (20 atoms): 1,689 s on 32 vCPUs (Intel Xeon)."]}